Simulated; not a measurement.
{"material": "amorphous SiO₂/largely crystalline HfO₂ with an oxide layer of 75% Zr and 25% Nb", "family": "dipole layers between amorphous silica and largely crystalline hafnia", "design": {"dopant": "Nb", "codopant": "Zr", "share": 75}, "added_cations_1e14_per_cm2": {"Nb": 1.81, "Zr": 5.44}, "method": "Learned potentials made this structure. NEP89 quenched the two films, and PET-MAD relaxed them, and then, with every mass set to 25 u, melted the middle of the stack at 5000 K, held it at 3200 K for 4.5 ps, cooled it to 1400 K in 9 ps and then to 100 K, and relaxed it. r²SCAN at 500 eV (PAW, Γ point, dipole correction) then relaxed it for up to 12 steps, towards 0.12 eV/Å. Atoms tagged 0 stayed where the potentials put them, and those tagged 2 moved as one body. The undoped stacks' and crystalline oxides' values were calculated beforehand in the DFT code, with the same PAW files. A threshold shift is the vacuum step of a blank, which is the same stack with a layer of HfO₂, less this stack's.", "check_against_measurements": "This method missed its check: for six elements, differences between mean shifts were 0.32 V off, where 0.25 was allowed and predicting no change gives 0.44. That supports a large change's direction, and not its size. The other quantities are unchecked. No measured shift was compared for Nb. No measured shift was compared for Zr.", "limits": "There is no silicon channel, gate metal or fixed charge, and the layer was put at the interface by hand. The potentials have no explicit long-range electrostatics. PET-MAD's energies favour large dipoles more than r²SCAN's do, so it probably exaggerates differences between layers. The slab's free faces can set its gap. The melt's height is fixed by an assumed volume for each oxide, which the added thickness mostly repeats.", "note": "This is one small glass. Its step scatters from glass to glass by 0.6 to 1.2 V, depending on the layer, so only the mean of many is a prediction. A state's shares are as the DFT code divides it among the atoms, and another division would give other shares.", "zero_of_the_shifts": "The blank only adds HfO₂ to HfO₂, which should shift nothing, yet its vacuum step lies 0.26 ± 0.05 V from that of the stack with no layer, for an unknown cause. So the zero of these shifts is unsure by about that much, and those from the blank were mostly more negative than the measured ones. This layer's mean shift is negative from the blank and positive from the stack with no layer, so the calculation doesn't show which way it moves a threshold.", "threshold_shift_of_all_cells_V": {"mean": -0.087, "standard_error": 0.065, "cells": 128, "mean_from_the_stack_with_no_layer": 0.178}, "r2SCAN": {"vacuum_step_hafnia_less_silica_eV": -0.409, "slab_gap_eV": 3.015, "highest_filled_state_shares": {"O": 0.96, "Si": 0.0, "Hf": 0.04, "Zr": 0.0, "Nb": 0.0}, "lowest_empty_state_shares": {"O": 0.36, "Si": 0.0, "Hf": 0.12, "Zr": 0.09, "Nb": 0.42}, "threshold_shift_V": -1.084, "largest_force_left_eV_per_angstrom": 0.087, "dopants": {"Nb": {"effective_coordination_number": 4.65, "oxygen_bond_angstrom": 1.914, "share_of_its_oxygens_on_Si": 0.3, "share_of_its_oxygens_on_Hf": 0.3}, "Zr": {"effective_coordination_number": 4.81, "oxygen_bond_angstrom": 2.069, "share_of_its_oxygens_on_Si": 0.44, "share_of_its_oxygens_on_Hf": 0.41}}, "Si_O_Si_bridges": 39, "oxygens_on_one_Si": 17, "O_O_bonds": 0}, "HSE06_on_that_structure": {"vacuum_step_hafnia_less_silica_eV": -0.496, "slab_gap_eV": 4.06}, "structure_from_the_learned_potentials": {"cell_angstrom": [10.5, 10.5, 29.0], "elements": "O Si Si O O Si Si O O Si O O Si O O O O O Si O O O O O O O O O Si O O Si O O O Si Si O O O Si O O O Si O O Si O O Si Si Si O Si O O O O Si O O Si Si Si O Si Si O O O O Hf Hf O Hf Hf O O O Hf Hf O O O O O O O O O O Hf O O O Hf Hf Hf O O O O O O Hf O Hf O O O O O O O O O Hf Hf Hf O O O Hf O O O Hf O O Hf Hf Hf O O Hf O O Hf O O Hf O Hf Zr Zr O Zr O O O O O O Nb Zr O O O O O O O Zr O Zr Nb O O", "tags": "1000101111101001001100001010101011101111000010000101110001101010001001101211121122121222121222211212211122211212112222212111111212112122221111221111111111111111111111111", "positions_angstrom": [[10.024, 0.109, 9.785], [2.773, 7.508, 5.999], [5.548, 6.995, 6.803], [3.584, 1.217, 7.744], [1.034, 3.667, 10.665], [3.217, 6.475, 8.509], [0.025, 4.925, 10.489], [3.39, 3.852, 11.931], [2.753, 1.754, 10.235], [6.637, 10.48, 17.044], [7.728, 2.577, 9.155], [2.497, 7.604, 7.598], [2.245, 2.832, 11.373], [8.548, 8.969, 5.841], [0.393, 4.509, 6.578], [9.953, 4.95, 17.17], [6.854, 7.806, 7.315], [10.115, 5.268, 8.941], [4.006, 1.334, 9.315], [6.43, 8.374, 13.356], [9.142, 8.653, 8.411], [6.147, 5.694, 6.042], [2.276, 0.732, 5.612], [8.913, 0.657, 7.378], [0.657, 6.253, 11.157], [10.33, 0.14, 5.234], [1.826, 1.957, 12.688], [8.212, 4.478, 7.285], [8.901, 0.024, 10.954], [4.796, 1.503, 5.462], [9.162, 4.563, 11.265], [2.027, 4.667, 6.531], [2.956, 6.785, 10.05], [5.981, 8.341, 10.761], [4.685, 10.369, 9.639], [0.05, 9.358, 8.832], [6.276, 3.406, 9.303], [3.728, 3.29, 14.869], [5.983, 0.199, 11.94], [4.366, 9.078, 18.118], [6.69, 4.342, 6.742], [7.545, 0.778, 5.118], [4.416, 7.71, 5.847], [2.776, 3.269, 6.122], [5.949, 9.935, 10.53], [5.593, 3.934, 7.884], [2.401, 5.958, 5.564], [9.656, 5.201, 7.393], [9.346, 6.672, 6.782], [8.802, 1.369, 11.786], [8.824, 0.057, 5.846], [7.147, 5.609, 15.593], [1.699, 7.463, 10.845], [0.963, 8.475, 9.805], [1.202, 10.078, 5.939], [2.55, 5.073, 8.02], [4.798, 6.534, 8.163], [2.247, 8.153, 12.187], [5.166, 2.37, 9.804], [6.364, 1.635, 5.875], [6.647, 4.631, 10.269], [6.475, 1.238, 7.457], [7.612, 4.848, 11.586], [3.366, 1.736, 6.228], [7.773, 1.135, 8.44], [0.888, 9.844, 7.53], [6.123, 7.364, 12.087], [8.456, 7.984, 7.107], [6.737, 3.186, 5.63], [4.919, 6.362, 12.356], [7.443, 0.033, 9.758], [1.851, 8.677, 5.346], [3.507, 0.401, 18.401], [4.455, 2.134, 23.456], [1.402, 10.177, 14.874], [2.822, 3.444, 16.767], [9.608, 6.903, 16.869], [2.704, 0.985, 23.88], [5.486, 0.943, 17.708], [8.392, 6.541, 15.024], [2.702, 10.051, 22.353], [6.207, 10.05, 22.351], [5.678, 6.148, 15.11], [4.454, 3.387, 21.875], [1.14, 3.16, 18.098], [6.207, 8.677, 23.821], [9.705, 8.676, 23.833], [7.965, 8.639, 21.87], [2.816, 7.499, 19.716], [2.702, 6.238, 23.882], [6.118, 9.652, 20.259], [4.455, 0.662, 22.066], [9.702, 4.796, 22.357], [7.954, 5.914, 22.062], [6.205, 0.985, 23.88], [5.973, 9.639, 15.762], [7.881, 8.719, 19.724], [4.454, 7.384, 23.453], [0.893, 4.9, 19.062], [0.946, 8.638, 21.87], [7.957, 3.389, 21.873], [3.564, 7.859, 15.794], [6.146, 4.584, 20.2], [7.727, 3.572, 18.219], [0.953, 0.665, 22.064], [2.701, 4.798, 22.36], [4.453, 5.912, 22.067], [1.122, 8.717, 19.825], [6.594, 7.095, 19.884], [6.206, 3.426, 23.828], [7.165, 9.202, 17.859], [7.956, 0.665, 22.061], [9.308, 8.91, 16.06], [0.719, 6.973, 18.602], [0.953, 3.387, 21.877], [2.7, 8.677, 23.821], [6.204, 6.236, 23.88], [7.956, 2.132, 23.455], [6.204, 4.798, 22.357], [4.796, 8.043, 19.841], [4.455, 8.637, 21.87], [2.6, 10.048, 20.182], [1.632, 9.446, 17.88], [10.122, 2.942, 16.554], [7.143, 4.007, 15.518], [9.744, 9.554, 20.098], [2.519, 5.92, 14.016], [7.956, 7.384, 23.453], [9.615, 4.922, 20.059], [9.7, 3.424, 23.831], [2.607, 7.279, 17.582], [6.481, 2.801, 16.991], [0.951, 7.385, 23.454], [2.652, 4.684, 20.154], [9.701, 6.233, 23.882], [9.704, 10.046, 22.355], [9.704, 0.981, 23.882], [0.952, 5.913, 22.066], [4.362, 3.729, 19.771], [2.346, 5.309, 17.408], [3.784, 1.919, 19.581], [7.766, 5.374, 19.202], [2.704, 3.427, 23.832], [0.953, 2.131, 23.459], [2.544, 1.492, 14.453], [8.642, 8.52, 13.718], [3.977, 0.107, 13.976], [5.413, 7.674, 16.561], [9.353, 2.646, 14.764], [6.16, 1.652, 14.356], [8.784, 9.149, 11.738], [4.713, 3.63, 17.696], [7.151, 3.811, 12.718], [7.982, 10.415, 13.982], [5.837, 10.409, 13.865], [4.053, 4.92, 13.462], [1.281, 2.932, 15.487], [4.618, 6.681, 18.057], [7.655, 1.169, 16.655], [7.217, 6.132, 17.166], [2.931, 1.341, 16.726], [0.977, 7.569, 16.153], [7.487, 6.445, 11.987], [8.025, 2.106, 13.514], [10.316, 0.952, 17.026], [1.92, 7.81, 14.15], [0.403, 9.856, 16.408], [10.497, 7.964, 13.706], [8.808, 7.215, 18.701]]}, "structure_after_r2SCAN": {"cell_angstrom": [10.5, 10.5, 29.0], "elements": "O Si Si O O Si Si O O Si O O Si O O O O O Si O O O O O O O O O Si O O Si O O O Si Si O O O Si O O O Si O O Si O O Si Si Si O Si O O O O Si O O Si Si Si O Si Si O O O O Hf Hf O Hf Hf O O O Hf Hf O O O O O O O O O O Hf O O O Hf Hf Hf O O O O O O Hf O Hf O O O O O O O O O Hf Hf Hf O O O Hf O O O Hf O O Hf Hf Hf O O Hf O O Hf O O Hf O Hf Zr Zr O Zr O O O O O O Nb Zr O O O O O O O Zr O Zr Nb O O", "tags": "1000101111101001001100001010101011101111000010000101110001101010001001101211121122121222121222211212211122211212112222212111111212112122221111221111111111111111111111111", "positions_angstrom": [[10.006, 0.094, 9.788], [2.773, 7.508, 5.999], [5.548, 6.995, 6.803], [3.584, 1.217, 7.744], [0.936, 3.625, 10.609], [3.217, 6.475, 8.509], [-0.024, 4.917, 10.487], [3.287, 3.782, 11.877], [2.703, 1.727, 10.181], [6.31, 10.438, 16.909], [7.715, 2.569, 9.162], [2.497, 7.604, 7.598], [2.141, 2.783, 11.309], [8.548, 8.969, 5.841], [0.393, 4.509, 6.578], [9.616, 4.892, 17.029], [6.854, 7.806, 7.315], [10.115, 5.268, 8.941], [3.988, 1.325, 9.307], [6.177, 8.347, 13.252], [9.142, 8.653, 8.411], [6.147, 5.694, 6.042], [2.276, 0.732, 5.612], [8.913, 0.657, 7.378], [0.665, 6.218, 11.144], [10.33, 0.14, 5.234], [1.646, 1.888, 12.566], [8.212, 4.478, 7.285], [8.836, -0.008, 10.914], [4.796, 1.503, 5.462], [9.099, 4.627, 11.267], [2.027, 4.667, 6.531], [2.949, 6.785, 10.044], [5.902, 8.305, 10.658], [4.65, 10.346, 9.56], [0.05, 9.358, 8.832], [6.259, 3.395, 9.295], [3.468, 3.232, 14.776], [5.883, 0.194, 11.842], [4.018, 9.003, 17.952], [6.69, 4.342, 6.742], [7.545, 0.778, 5.118], [4.416, 7.71, 5.847], [2.776, 3.269, 6.122], [5.903, 9.902, 10.454], [5.593, 3.934, 7.884], [2.401, 5.958, 5.564], [9.656, 5.201, 7.393], [9.346, 6.672, 6.782], [8.705, 1.346, 11.718], [8.824, 0.057, 5.846], [6.814, 5.58, 15.422], [1.676, 7.443, 10.819], [0.946, 8.446, 9.776], [1.202, 10.078, 5.939], [2.55, 5.073, 8.02], [4.798, 6.534, 8.163], [2.162, 8.177, 12.155], [5.149, 2.359, 9.805], [6.364, 1.635, 5.875], [6.628, 4.672, 10.187], [6.475, 1.238, 7.457], [7.535, 4.868, 11.54], [3.366, 1.736, 6.228], [7.773, 1.135, 8.44], [0.888, 9.844, 7.53], [5.946, 7.322, 11.988], [8.456, 7.984, 7.107], [6.737, 3.186, 5.63], [4.76, 6.291, 12.205], [7.404, 0.005, 9.705], [1.851, 8.677, 5.346], [3.155, 0.334, 18.236], [4.065, 2.084, 23.276], [1.128, 10.106, 14.703], [2.492, 3.409, 16.63], [9.27, 6.839, 16.746], [2.314, 0.936, 23.701], [5.126, 0.881, 17.538], [8.081, 6.477, 14.867], [2.312, 10.002, 22.173], [5.818, 10.0, 22.172], [5.338, 6.112, 14.937], [4.065, 3.337, 21.695], [0.807, 3.1, 17.956], [5.817, 8.628, 23.642], [9.315, 8.626, 23.653], [7.576, 8.589, 21.69], [2.438, 7.455, 19.538], [2.313, 6.188, 23.702], [5.732, 9.596, 20.074], [4.065, 0.613, 21.886], [9.312, 4.747, 22.178], [7.564, 5.865, 21.882], [5.816, 0.935, 23.7], [5.657, 9.596, 15.62], [7.506, 8.658, 19.567], [4.064, 7.335, 23.273], [0.521, 4.846, 18.911], [0.557, 8.589, 21.69], [7.567, 3.339, 21.693], [3.241, 7.817, 15.652], [5.766, 4.534, 20.03], [7.327, 3.557, 18.018], [0.564, 0.616, 21.884], [2.312, 4.748, 22.18], [4.064, 5.862, 21.887], [0.736, 8.676, 19.654], [6.212, 7.042, 19.721], [5.816, 3.377, 23.648], [6.813, 9.133, 17.697], [7.567, 0.616, 21.881], [8.982, 8.83, 15.886], [0.343, 6.927, 18.443], [0.564, 3.338, 21.697], [2.311, 8.628, 23.641], [5.815, 6.187, 23.7], [7.567, 2.083, 23.275], [5.815, 4.749, 22.177], [4.422, 7.986, 19.699], [4.066, 8.587, 21.69], [2.23, 9.988, 20.005], [1.294, 9.39, 17.71], [9.832, 2.874, 16.424], [6.761, 3.984, 15.339], [9.363, 9.502, 19.918], [2.317, 5.853, 13.878], [7.566, 7.335, 23.273], [9.24, 4.858, 19.89], [9.31, 3.375, 23.651], [2.263, 7.226, 17.441], [6.109, 2.754, 16.785], [0.561, 7.336, 23.274], [2.286, 4.642, 19.972], [9.312, 6.183, 23.702], [9.315, 9.997, 22.175], [9.315, 0.932, 23.702], [0.562, 5.864, 21.886], [3.989, 3.675, 19.612], [1.981, 5.261, 17.248], [3.381, 1.88, 19.376], [7.386, 5.31, 19.052], [2.315, 3.378, 23.652], [0.564, 2.082, 23.279], [2.296, 1.418, 14.352], [8.408, 8.446, 13.623], [3.736, 0.056, 13.811], [5.093, 7.631, 16.456], [9.03, 2.643, 14.652], [5.902, 1.613, 14.258], [8.646, 9.118, 11.664], [4.368, 3.585, 17.538], [7.011, 3.787, 12.596], [7.744, 10.367, 13.883], [5.588, 10.364, 13.752], [3.897, 4.89, 13.409], [0.976, 2.889, 15.333], [4.269, 6.61, 17.905], [7.336, 1.127, 16.561], [6.858, 6.122, 16.986], [2.595, 1.276, 16.56], [0.652, 7.531, 16.016], [7.352, 6.453, 11.967], [7.775, 2.037, 13.387], [10.023, 0.869, 16.811], [1.673, 7.729, 14.056], [0.102, 9.767, 16.211], [10.251, 7.859, 13.574], [8.44, 7.142, 18.566]]}, "run_times": ["melt and quench of 2 cells with the learned potential PET-MAD, 64 runs (169 atoms): 2,537 to 5,374 s each on 4 vCPUs (AMD EPYC, Intel Xeon).", "r²SCAN relaxation, 128 runs (169 atoms): 93 to 1,081 s each on 16 vCPUs (AMD EPYC, Intel Xeon).", "HSE06 single point, 4 runs (169 atoms): 486 to 819 s each on 16 vCPUs (AMD EPYC, Intel Xeon)."]}